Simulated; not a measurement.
{"step": "SiH3SiH2* → SiH3* + SiH2*", "face": "Cu(111)", "about": "Part of a network of reactions for the thermal atomic layer deposition of Cu on itself. The slab was cut from the crystal at rev-vdW-DF2's lattice (a = 3.608 Å), and is 6.2 Å thick, with its lowest 50% of atoms held. In rev-vdW-DF2's tests of this slab with Cl, CO and an adatom, a finer k-mesh than the energies' moved an energy of adsorption by up to 0.02 eV (1.4%), a wider cell (where the site was the same) by 0.03 eV (2.2%), and more held layers by 0.04 eV (3.0%), where the percentages are of those energies' mean size.", "method": "Plane-wave PAW DFT in our DFT code. rev-vdW-DF2 made the structures and vibrations, from starts that learned potentials proposed, and r²SCAN+rVV10, optB88-vdW and RPBE are single points on those structures. optB88-vdW is close kin to rev-vdW-DF2, so their agreement shows little, and RPBE has no dispersion, so it binds large fragments too weakly. A star marks what is adsorbed. Each fragment is alone in its cell on a clean face, where a film that grows is crowded and rough. Energies are electronic, with no zero-point energy unless they say so. The slab is Cu64, with its lowest 32 atoms held, in a cell of 0.90 nm² by 22.5 Å, with a dipole correction. Its k-mesh is 2×2 shifted for structures and 4×4 shifted for energies, which are extrapolated from a Gaussian smearing of 0.2 eV. Each energy had a search for lower electronic states. rev-vdW-DF2's also tested for a magnet, and the other methods have spin only where it found one. Wavenumbers are with the slab held still, so by the reduced mass the stretch of a bond to one of its atoms is too low, by up to about half where that atom is much the lighter. Reactants and products are each at their lowest found, and apart, from runs that aren't among those timed here. Atoms count as bonded within 1.22 times the sum of their covalent radii plus 0.1 Å, and hollows of different stacking aren't told apart.", "search": "The learned potential PET-MAD began 18 scans and 40 guesses with the bonds half made, and refined the lowest, which it also tried at 24 other places. Another learned potential climbed from 32 copies of the lowest tops. DFT tried 3 of the lowest paths, and a lower one may exist. Moves between sites and conformers are taken to be faster than the step. One calculator jumped between all these structures, which is the likely cause of any warning on its trajectory's energy.", "known_errors": ["Against 15 barriers of small molecules on Ru, Rh, Ir and NiAl, derived from measurements (three are those of functionals that match molecular beams, one of them RPBE), the mean absolute error was 0.41 eV (46% of the mean size) in rev-vdW-DF2, 0.50 (55%) in r²SCAN+rVV10, 0.35 (39%) in optB88-vdW and 0.16 (18%) in RPBE. On average rev-vdW-DF2 put the 7 from the gas 0.56 eV (77%) too low, the 5 splittings on the surface 0.29 eV (31%) too low and the 3 recombinations 0.28 eV (22%) too high. In rev-vdW-DF2, 29 differences between them of over 0.2 eV (0.87 on average) were 58% off, and 86% had the right sign. So rev-vdW-DF2 missed our pass mark (0.2 eV and 25%, with differences under 50% off and 85% right in sign). RPBE met it. Trends between faces are barely tested. No measured case had a halogen, a precursor or a large ligand, or was on Mo or a silicide.", "A random 162 steps were searched again on PET-MAD alone, about three times as hard and from another seed. In rev-vdW-DF2 its top was over 0.1 eV lower (about 14% of a typical barrier) in 24, and that much higher in 11. Only 10 of the lower ones were converged saddles that lead to the products, and those were at most 0.5 eV lower.", "As a test of the program alone, VASP made r²SCAN+rVV10 single points on the same structures for 1099 steps of smaller fragments without spin. Its barriers differed from our DFT code's by a mean 0.004 eV (0.6% of their mean size), and by at most 0.03."], "outcome": "The top is a saddle that was converged on DFT's forces, with a negative curvature along its mode. DFT relaxations from its two sides gave the structures before and after it. Those could stop at 0.05 eV/Å, so either may be a shelf and no true minimum.", "top_above_the_reactants_eV": {"rev-vdW-DF2": 0.17, "r²SCAN+rVV10": 0.19, "optB88-vdW": 0.15, "RPBE": 0.16, "range": "0.04 eV, 24% of their mean size (0.04 eV without RPBE)"}, "reaction_energy_eV": {"rev-vdW-DF2": 0.03, "r²SCAN+rVV10": 0.02, "optB88-vdW": 0.02, "RPBE": 0.03, "range": "0.01 eV, of values near zero (0.01 eV without RPBE)", "signs": "too near zero to tell"}, "rates": {"about": "By transition-state theory, at kT/h over the highest in free energy of the top and the two sides, with no tunnelling, diffusion or count of equivalent paths. Where two fragments meet, a constant is per site, and is to be multiplied by both coverages. The adsorbate's atoms vibrate harmonically on a rigid slab, with imaginary modes and those under 50 cm⁻¹ raised to that, which understates the entropy of what is loosely bound.", "°C": [200, 300, 400], "forward": {"rev-vdW-DF2_zero_point_change_to_the_top_eV": -0.02, "rev-vdW-DF2_prefactor_over_the_top_at_300_°C_per_s": "6.4e+12", "log10_rate_constant_per_s": {"rev-vdW-DF2": [11.3, 11.6, 11.8], "r²SCAN+rVV10": [11.0, 11.4, 11.6], "optB88-vdW": [11.4, 11.7, 11.9], "RPBE": [11.3, 11.6, 11.8], "range": [0.4, 0.3, 0.3], "range_without_RPBE": [0.4, 0.3, 0.3]}}, "backward": {"rev-vdW-DF2_zero_point_change_to_the_top_eV": 0.0, "rev-vdW-DF2_prefactor_over_the_top_at_300_°C_per_s": "2.6e+12", "log10_rate_constant_per_s": {"rev-vdW-DF2": [11.0, 11.2, 11.4], "r²SCAN+rVV10": [10.6, 11.0, 11.2], "optB88-vdW": [11.0, 11.2, 11.4], "RPBE": [11.0, 11.2, 11.4], "range": [0.4, 0.2, 0.2], "range_without_RPBE": [0.4, 0.2, 0.2]}}}, "in_rev-vdW-DF2": {"apart": {"SiH3SiH2*": "Si to 3 Cu; H to 1 Cu (×2); Si to 2 Cu", "SiH2*": "Si to 3 Cu; H to 1 Cu", "SiH3*": "Si to 3 Cu; H to 1 Cu"}, "along_the_path": {"before": {"eV_against_the_top_on_the_structures_mesh": -0.17, "parting_Si1–Si4_Å": 2.68, "bonded": "Si to 3 Cu; H to 1 Cu (×2); Si to 2 Cu"}, "top": {"eV_against_the_top_on_the_structures_mesh": 0.0, "parting_Si1–Si4_Å": 3.52, "bonded": "Si to 4 Cu; H to 1 Cu (×2); Si to 3 Cu"}, "after": {"eV_against_the_top_on_the_structures_mesh": -0.18, "parting_Si1–Si4_Å": 4.52, "bonded": "Si to 3 Cu (×2); H to 1 Cu (×2)"}}, "at_the_top": {"bonds_to_the_slab_Å": {"Si1–Cu(s)": [2.21, 2.3, 2.61, 2.69], "H2–Cu(s)": [1.73], "Si4–Cu(s)": [2.35, 2.43, 2.7], "H6–Cu(s)": [1.78]}, "own_bonds_Å": {"Si1–H2": 1.6, "Si1–H3": 1.5, "Si4–H5": 1.5, "Si4–H6": 1.59, "Si4–H7": 1.5}, "bader_charge_e": 0.06, "bader_charges_e": {"Si1": 1.25, "H2": -0.55, "H3": -0.61, "Si4": 1.81, "H5": -0.63, "H6": -0.57, "H7": -0.63}, "work_function_eV": {"clean": 5.02, "with_it": 4.73}, "d_band_centre_of_the_bonded_atoms_when_clean_eV": -2.44, "largest_move_of_a_slab_atom_Å": 0.21, "wavenumbers_cm-1": "85i 54 151 203 246 275 311 345 350 403 444 474 773 889 1020 1092 1570 1628 2092 2097 2114", "structure_Å": "Si1 0.00 0.00 1.71; H2 -1.60 -0.02 1.75; H3 0.27 0.03 3.18; Si4 -0.33 3.49 2.09; H5 0.79 4.20 2.78; H6 -1.40 4.64 1.89; H7 -1.02 2.68 3.15; Cu(s) -0.10 -2.16 0.11; Cu(s) -1.56 -0.02 0.02; Cu(s) 1.28 -0.03 -0.09; Cu(s) -0.06 2.12 0.19; Cu(s) 1.17 4.36 0.02; Cu(s) -1.42 4.42 0.13"}}, "run_times": ["a search for a fragment's poses with the learned potential PET-MAD (71 atoms): 162 s on 16 vCPUs (Intel Xeon).", "a search for a step's saddles with the learned potential PET-MAD (71 atoms): 841 s on 16 vCPUs (AMD EPYC).", "rev-vdW-DF2 search for a saddle and its ends in our DFT code, with the learned potential PET-MAD choosing the steps, 2 runs (71 atoms): 212 to 666 s each on 16 vCPUs (AMD EPYC, Intel Xeon).", "rev-vdW-DF2 relaxation of a slab in our DFT code (64 atoms): 33 s on 16 vCPUs (AMD EPYC).", "rev-vdW-DF2 single point on a slab in our DFT code, with a search for lower electronic states, 3 runs (64 to 71 atoms): 61 to 339 s each on 16 vCPUs (AMD EPYC, Intel Xeon).", "r²SCAN+rVV10 single point on a slab in our DFT code, with a search for lower electronic states, 2 runs (64 to 71 atoms): 156 to 255 s each on 16 vCPUs (AMD EPYC, Intel Xeon).", "optB88-vdW single point on a slab in our DFT code, with a search for lower electronic states, 2 runs (64 to 71 atoms): 51 to 75 s each on 16 vCPUs (AMD EPYC, Intel Xeon).", "RPBE single point on a slab in our DFT code, with a search for lower electronic states, 2 runs (64 to 71 atoms): 42 to 71 s each on 16 vCPUs (AMD EPYC, Intel Xeon).", "searches for saddles and their ends with a learned potential, and not DFT (71 atoms): 26 s on one shared H100.", "rev-vdW-DF2 force constants of an adsorbate by finite differences in our DFT code, 2 runs (71 atoms): 353 to 366 s each on 16 vCPUs (AMD EPYC, Intel Xeon)."]}